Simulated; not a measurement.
{"material": "amorphous Si₉₁B₉ oxynitride with 51% N", "family": "silicate glasses and oxynitrides", "design": {"base": "Si", "second": "B", "second_percent": 9, "third": null, "third_percent": 0, "fourth": null, "fourth_percent": 0, "nitrogen": 51}, "nominal_atomic_percent": {"B": 3.52, "N": 31.06, "O": 29.84, "Si": 35.58}, "method": "One cell of this glass, which learned potentials quenched from the melt and DFT then relaxed. One cell's values scatter about the glass's. Springs kept the hot anions from pairing. So fast a quench leaves more disorder than a real glass has, and the composition may really crystallise or unmix. VASP then calculated the cells in r²SCAN+rVV10 at one k-point, without spin. A cell counts as relaxed if no force is over 0.15 eV/Å. A learned potential proposes how the ions follow a strain or a field, and directions in which it slides are pinned. That can leave one cell's modulus a fifth too high. The moduli are Voigt's averages, an upper bound. Neighbours are counted within 1.32 times the cation's usual distance to its three nearest anions, and their means are over the cations. The mean bond length averages each kind of bond's median. The formation energy is from the elements' crystals and molecules, whose runs had their own cutoff and k-meshes, with no correction. The electrons' responses are plain r²SCAN's. The spectrum is of independent electrons on a finer mesh, with the empty bands raised by HSE06's shift. Tauc's line is fitted where α is 30,000 to 200,000 per cm, and no gap is given where it ends well below the cells' lowest transitions. The index is at 633 nm, from ε∞ in a finite field, with that spectrum's dispersion.", "check_against_measurements": {"summary": "Against measurements on dense films and bulk glasses of oxides and oxynitrides, this method's mean error, and its root-mean-square error in a change, were: density 1% low and 5% (45 cases); Young's modulus 18% low and 21% (29 cases); index 1% high and 3% (34 cases); dielectric constant κ 3% low and 37% (76 cases); Tauc gap 13% low and 23% (31 cases, and 1 with no value). Over amorphous materials of all sorts, they were 1% high and 2% for 50 bond lengths, and 1% high and 13% for 53 coordination numbers. No formation energy or thermal conductivity was compared.", "properties": {"density": {"bar": "met", "least_change_taken_as_resolved": "12%"}, "Young's modulus": {"bar": "missed, with an error in a change of 21% (23% among films), against a bar of 11% and 64% for predicting no change", "least_change_taken_as_resolved": "26%"}, "refractive index": {"bar": "missed, with an error in a change of 4.1% among films, against a bar of 3.5% and 19% for predicting no change", "least_change_taken_as_resolved": "7%"}, "dielectric constant κ": {"bar": "missed, with an error in a change of 37% (45% among films), against a bar of 15% and 90% for predicting no change", "least_change_taken_as_resolved": "57%"}, "Tauc gap": {"bar": "missed, with an error in a change of 23%, against a bar of 9% and 39% for predicting no change", "least_change_taken_as_resolved": "26%"}, "mean bond length": {"bar": "missed, with an error in a change of 2.7% among films, against a bar of 2% and 22% for predicting no change", "least_change_taken_as_resolved": "4%"}, "mean coordination number": {"bar": "missed, with an error in a change of 13% (15% among films), against a bar of 10% and 69% for predicting no change", "least_change_taken_as_resolved": "17%"}}}, "caution": "Some of these results are doubtful; see the notes after them.", "atoms_in_the_cell": {"B": 4, "N": 30, "O": 29, "Si": 34}, "density_g_per_cm3": 2.81, "youngs_modulus_gpa": 169.212, "mean_coordination": 3.868, "mean_bond_length_angstrom": 1.674, "formation_energy_ev_per_atom": -1.819, "bulk_modulus_gpa": 109.066, "shear_modulus_gpa": 68.152, "failures": [], "structure_from_the_learned_potential": {"cubic_cell_side_angstrom": 10.374, "positions_angstrom": {"B": [[9.925, 6.256, 3.641], [0.742, 8.431, 2.632], [8.141, 4.417, 3.04], [7.8, 3.838, 0.619]], "N": [[0.368, 6.182, 10.348], [2.695, 6.425, 8.419], [0.525, 0.982, 2.935], [6.797, 9.226, 8.317], [6.251, 6.764, 9.748], [5.283, 9.417, 6.136], [1.55, 8.759, 3.717], [3.352, 1.563, 9.34], [7.113, 4.47, 8.178], [8.759, 6.996, 8.549], [0.079, 7.074, 2.444], [1.851, 10.327, 7.458], [7.338, 2.638, 10.318], [6.033, 1.673, 7.935], [2.075, 4.11, 9.861], [10.227, 9.714, 5.456], [3.761, 2.183, 6.591], [1.143, 3.483, 4.168], [2.68, 7.502, 0.864], [5.667, 6.809, 7.245], [7.858, 8.208, 6.039], [4.482, 4.126, 8.388], [2.643, 2.419, 1.894], [3.397, 10.228, 1.518], [8.015, 3.476, 1.977], [1.136, 2.281, 7.553], [2.121, 1.019, 4.791], [7.417, 7.018, 2.129], [1.195, 0.928, 0.025], [9.441, 4.919, 3.502]], "O": [[3.948, 8.11, 3.227], [3.622, 3.827, 4.387], [7.379, 0.681, 5.77], [9.982, 4.293, 8.586], [8.158, 5.071, 0.131], [0.214, 3.577, 0.864], [8.989, 8.255, 0.401], [9.762, 6.983, 4.758], [5.276, 5.965, 2.045], [7.234, 1.075, 2.853], [8.639, 2.541, 4.423], [5.307, 8.443, 1.088], [0.427, 9.246, 1.596], [4.055, 8.487, 9.063], [0.903, 7.695, 6.869], [8.709, 2.209, 7.891], [9.01, 0.83, 1.002], [5.466, 4.36, 5.992], [5.907, 7.066, 4.542], [8.796, 8.892, 3.322], [3.173, 7.589, 5.805], [2.23, 6.166, 3.967], [2.025, 5.089, 1.891], [1.073, 8.386, 9.324], [9.559, 9.36, 7.963], [5.781, 2.279, 4.552], [2.081, 5.189, 6.235], [9.831, 3.952, 6.145], [7.028, 4.839, 3.727]], "Si": [[8.812, 7.913, 1.972], [4.679, 3.082, 5.391], [8.205, 8.435, 7.718], [5.694, 5.057, 7.414], [10.019, 3.09, 7.489], [4.431, 2.286, 8.197], [1.709, 1.135, 8.792], [2.242, 1.383, 6.433], [0.537, 9.31, 7.013], [2.632, 7.799, 9.528], [2.198, 6.736, 6.8], [2.796, 7.685, 4.233], [1.384, 6.448, 1.315], [6.357, 6.223, 3.272], [3.112, 4.872, 8.861], [9.996, 7.56, 9.644], [6.07, 7.957, 5.903], [7.298, 2.699, 8.585], [7.834, 1.834, 1.514], [0.177, 0.482, 1.324], [6.064, 7.029, 1.03], [9.837, 3.645, 4.573], [6.302, 0.08, 6.961], [9.088, 8.502, 4.916], [0.367, 4.561, 9.929], [7.257, 1.6, 4.429], [5.581, 7.95, 8.603], [3.813, 8.682, 1.69], [2.893, 1.102, 0.656], [7.611, 5.816, 9.147], [1.858, 3.674, 1.142], [1.785, 2.064, 3.403], [2.273, 4.686, 4.665], [0.942, 10.282, 4.249]]}}, "structure_relaxed_by_dft": {"cubic_cell_side_angstrom": 10.361, "positions_angstrom": {"B": [[9.922, 6.241, 3.634], [0.744, 8.415, 2.614], [8.122, 4.402, 3.04], [7.781, 3.828, 0.624]], "N": [[0.383, 6.198, 10.325], [2.7, 6.42, 8.411], [0.529, 0.971, 2.918], [6.791, 9.218, 8.304], [6.261, 6.751, 9.741], [5.265, 9.408, 6.137], [1.541, 8.744, 3.704], [3.347, 1.572, 9.331], [7.102, 4.454, 8.174], [8.751, 6.985, 8.528], [0.084, 7.058, 2.436], [1.859, 10.324, 7.449], [7.307, 2.629, 10.305], [6.024, 1.669, 7.92], [2.051, 4.104, 9.848], [10.221, 9.701, 5.461], [3.76, 2.19, 6.576], [1.137, 3.473, 4.167], [2.696, 7.503, 0.86], [5.666, 6.8, 7.249], [7.842, 8.217, 6.029], [4.479, 4.119, 8.392], [2.637, 2.416, 1.889], [3.414, 10.225, 1.513], [7.978, 3.462, 1.979], [1.133, 2.284, 7.543], [2.11, 1.026, 4.782], [7.422, 7.002, 2.141], [1.198, 0.916, 0.029], [9.421, 4.91, 3.496]], "O": [[3.944, 8.094, 3.221], [3.621, 3.827, 4.363], [7.366, 0.68, 5.764], [9.95, 4.288, 8.59], [8.173, 5.053, 0.132], [0.193, 3.58, 0.882], [8.964, 8.241, 0.395], [9.752, 6.97, 4.75], [5.271, 5.961, 2.037], [7.211, 1.046, 2.839], [8.633, 2.515, 4.394], [5.329, 8.443, 1.094], [0.415, 9.228, 1.58], [4.059, 8.482, 9.049], [0.907, 7.68, 6.859], [8.705, 2.195, 7.885], [8.984, 0.819, 0.987], [5.454, 4.359, 5.991], [5.883, 7.048, 4.546], [8.798, 8.89, 3.32], [3.182, 7.578, 5.796], [2.208, 6.161, 3.969], [2.03, 5.089, 1.888], [1.08, 8.399, 9.306], [9.557, 9.341, 7.966], [5.781, 2.288, 4.534], [2.094, 5.17, 6.236], [9.795, 3.947, 6.137], [7.013, 4.83, 3.731]], "Si": [[8.816, 7.902, 1.974], [4.674, 3.084, 5.374], [8.199, 8.427, 7.707], [5.685, 5.051, 7.416], [10.007, 3.093, 7.485], [4.427, 2.292, 8.186], [1.704, 1.139, 8.786], [2.245, 1.389, 6.42], [0.553, 9.3, 7.015], [2.633, 7.794, 9.517], [2.206, 6.724, 6.794], [2.786, 7.679, 4.228], [1.397, 6.454, 1.312], [6.346, 6.213, 3.275], [3.095, 4.857, 8.849], [9.982, 7.566, 9.617], [6.05, 7.95, 5.897], [7.29, 2.687, 8.572], [7.807, 1.825, 1.504], [0.163, 0.471, 1.313], [6.08, 7.024, 1.032], [9.818, 3.636, 4.564], [6.284, 0.085, 6.96], [9.082, 8.486, 4.915], [0.341, 4.572, 9.935], [7.246, 1.585, 4.413], [5.585, 7.945, 8.604], [3.83, 8.679, 1.688], [2.894, 1.108, 0.656], [7.619, 5.799, 9.134], [1.848, 3.674, 1.142], [1.781, 2.059, 3.392], [2.266, 4.674, 4.657], [0.937, 10.265, 4.243]]}}, "notes_on_the_results": {"known_limit": "Over the 6 cells of amorphous Si₉₁B₉ oxynitride with 51% N, 3 of the 21 B atoms have only two neighbours. The learned potential's fast quench often leaves such atoms, so boron's coordination here, and the properties that depend on it, needn't be a real glass's. "}, "run_times": ["melt and quench on the learned potential PET-MAD-S 1.6 (with VASP's single points, to correct its pressure), 6 runs (97 to 102 atoms): 6,918 to 7,133 s each on 4 vCPUs (AMD EPYC).", "r²SCAN+rVV10 relaxation in VASP, 6 runs (97 to 102 atoms): 196 to 12,083 s each on 16 vCPUs (AMD EPYC, Intel Xeon).", "r²SCAN response to a field in VASP, 3 runs (97 to 100 atoms): 576 to 687 s each on 16 vCPUs (AMD EPYC, Intel Xeon).", "r²SCAN response to a field in VASP (again, by damped steps, as the Born charges had missed their sum rule) (100 atoms): 939 s on 16 vCPUs (Intel Xeon).", "r²SCAN+rVV10 force constants in VASP, 3 runs (97 to 100 atoms): 219 to 499 s each on 16 vCPUs (AMD EPYC, Intel Xeon).", "r²SCAN+rVV10 elastic constants in VASP, 6 runs (97 to 102 atoms): 328 to 7,191 s each on 16 vCPUs (AMD EPYC, Intel Xeon).", "HSE06 levels in VASP, 4 runs (97 to 102 atoms): 74 to 606 s each on 16 vCPUs (AMD EPYC).", "r²SCAN optical spectrum in VASP, 4 runs (97 to 102 atoms): 356 to 1,344 s each on 16 vCPUs (AMD EPYC, Intel Xeon).", "r²SCAN response to a field in VASP, with no result: 871 s on 16 vCPUs (Intel Xeon)."]}